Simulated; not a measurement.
{"formula": "LuHI2", "space_group": "P6_3/mmc", "property": "band gap", "method": {"name": "HSE06, without phonons or spin–orbit coupling, but for the values that name the coupling", "program": "dft", "known_error": "In our tests on 150 semiconductors to which it gave 1 to 4 eV, HSE06 missed the measured gap by 0.3 eV on average, and was up to about 1 eV too narrow in ionic ones."}, "notes": ["HSE06's band edges were sought on its k-mesh, at points where the ground state's bands lie at or near their edges, and where its own levels pointed to a narrower gap. So a place that symmetry doesn't fix is usually taken from those bands, and is only rough.", "The change that spin–orbit coupling makes to the gap is from HSE06 made self-consistent with it.", "In our tests on 16 gaps under 4 eV, HSE06 with the coupling was 0.2 eV narrower than measured on average, and it can be 1 eV narrower in an ionic crystal.", "Coordinates of k are in the reciprocal axes of the conventional cell."], "values": {"band_gap_eV": 3.67, "gap_type": "indirect", "valence_top_at": "near k = (0.03, 0, 0)", "conduction_bottom_at": "near k = (0.21, 0, 0)", "least_direct_gap_eV": 4.02, "least_direct_gap_at": "Γ", "band_gap_with_spin_orbit_eV": 3.49, "least_direct_gap_with_spin_orbit_eV": 3.83}, "structure": {"cell": {"a": 3.9, "c": 15.384}, "sites": [["Lu", "2b", 0, 0, 0.25], ["H", "2c", "1/3", "2/3", 0.25], ["I", "4f", "1/3", "2/3", 0.6148]], "relaxed_in": "r²SCAN+rVV10", "starting_structure": "a calculated one from the Alexandria database"}, "ground_state": {"method": "r²SCAN+rVV10", "program": "dft", "energy_above_hull_meV_per_atom": 0, "band_gap_eV": 3.16, "band_gap_with_spin_orbit_eV": 3.0, "magnetic_order": "none"}, "run_times": {"this_property": ["HSE06 single point with band energies, 2 runs (8 atoms, 50 k-points): 12 s (bands at 3 k-points) and 12 s (bands at 2 k-points) on 16 vCPUs (AMD EPYC).", "HSE06+SOC single point with band energies (8 atoms, 50 k-points, bands at 2 k-points): 3.0 min on 16 vCPUs (Intel Xeon).", "Together these used 54 vCPU-minutes."]}}